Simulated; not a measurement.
{"formula": "CdGeAsP", "space_group": "I2_12_12_1", "property": "surface energy and band edges", "of": {"face": "(0 1 1)", "termination": "half a plane of As, with Cd at 0.61 Å beneath it as cut"}, "method": {"name": "r²SCAN on a slab", "program": "dft"}, "notes": ["The cut leaves half of one plane on each side, and a face that ends in a whole plane can have very different values.", "The cut breaks 5.5 Cd–P (2.58 Å), 2.7 Cd–As (2.63 Å) and 2.7 Ge–As (2.43 Å) bonds per nm², for the two new faces together.", "The slab is bare and stoichiometric. A learned potential (PET-OMat) chose its cut and starting positions, from which r²SCAN relaxed it, with its middle held."], "caution": "Some of these results are doubtful; see the notes after them.", "structure": {"cell": {"a": 5.821, "b": 5.907, "c": 11.077}, "sites": [["Cd", "4c", 0, 0.25, 0.1162], ["Ge", "4c", 0, 0.25, 0.622], ["As", "4a", 0.2748, 0, 0.25], ["P", "4b", 0.25, 0.5369, 0]], "relaxed_in": "r²SCAN", "starting_structure": "a calculated one from the Materials Project", "slab": {"atoms": 64, "thickness_A": 20.8, "surface_cell": {"a": 5.82, "b": 12.55, "gamma": 90.0}}}, "values": {"surface_energy_J_per_m2": null, "ionisation_energy_eV": null, "electron_affinity_eV": null}, "ground_state": {"method": "r²SCAN", "program": "dft", "energy_above_hull_meV_per_atom": 6, "magnetic_order": "none"}, "notes_on_the_results": {"notes": ["More than 3.5 Å below the face, neighbouring atoms move 0.5 Å against each other as the slab relaxes, so it may no longer be a piece of this crystal. So its figures are unreliable, and none is given as a value.", "The remaining notes are on the crystal's structure and ground state.", "At its size, the gap in r²SCAN is typically 20 to 40% too narrow, by our tests, and can be under half the real one."], "on_the_method": {"known_error": "None applies, since it gives no value."}}, "run_times": {"this_property": ["The learned potential PET-OMat, first guess at the structure, which DFT may not use (8 atoms): 11 s on 4 vCPUs (Intel Xeon).", "The learned potential PET-OMat, screening and relaxations of candidate slabs, 4 runs (at most 128 atoms): from 55 s (1 face) to 5.6 min (14 faces) on 16 vCPUs, summing to 8.7 min.", "r²SCAN single point, 25 runs: from 20 s (16 atoms, 112 k-points) to 3.9 min (64 atoms, 48 k-points, cell with vacuum) on 16 vCPUs (AMD EPYC), summing to 30 min.", "r²SCAN single point, 4 runs: from 16 s (8 atoms, 175 k-points) to 45 s (16 atoms, 105 k-points) on 4 vCPUs (AMD EPYC), summing to 2.1 min.", "r²SCAN relaxation in a fixed cell, 8 runs (cell with vacuum): from 37 s (24 atoms, 16 k-points, 6 steps) to 3.4 min (64 atoms, 12 k-points, 8 steps) on 16 vCPUs (AMD EPYC), summing to 13 min.", "r²SCAN single point with band energies, 4 runs (cell with vacuum): from 1.7 min (40 atoms, 25 k-points, bands at 20 k-points) to 3.1 min (64 atoms, 15 k-points, bands at 17 k-points) on 16 vCPUs (AMD EPYC), summing to 9.9 min.", "r²SCAN single point with band energies, 2 runs (8 atoms, bands at 1 k-point): 8 s (75 k-points) and 11 s (5×5×5 k-mesh) on 4 vCPUs (AMD EPYC).", "HSE06 single point with band energies (8 atoms, 75 k-points, bands at 3 k-points): 33 s on 16 vCPUs (AMD EPYC).", "HSE06 single point, 3 runs (cell with vacuum): from 7.5 min (24 atoms, 9 k-points) to 93 min (48 atoms, 6 k-points) on 16 vCPUs (AMD EPYC), summing to 2.8 h.", "Together these used 61 vCPU-hours.", "These runs were for 6 cuts of its faces together."]}}